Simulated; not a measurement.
{"formula": "CsV4Se8O24Cl", "space_group": "I4", "property": "band gap", "method": {"name": "HSE06, without phonons or spin–orbit coupling", "program": "dft", "known_error": "In our tests on seven magnetic oxides of Ti or V, HSE06's gap was 0.9 to 2.2 eV wider than the measured one."}, "notes": ["Excitations within a partly filled d shell can absorb light far below this gap.", "Coordinates of k are in the reciprocal axes of the conventional cell.", "The remaining notes are on the crystal's structure and ground state.", "r²SCAN+U can choose the wrong magnetic order, or give one to a crystal that really has none.", "A U can give moments to a compound with one d electron that really has none, as it does the metal SrVO₃, and VO₂, whose ions really pair."], "caution": "The crystal's structure or ground state is in some doubt; see the notes after the results.", "structure": {"cell": {"a": 12.937, "c": 7.086}, "sites": [["Cs", "2a", 0, 0, 0.0025], ["V", "8c", 0.2432, 0.2536, 0.7889], ["Se", "8c", 0.0329, 0.2305, 0.5068], ["Se", "8c", 0.0532, 0.6581, 0.008], ["Cl", "2a", 0, 0, 0.5019], ["O", "8c", 0.0395, 0.3763, 0.5098], ["O", "8c", 0.1021, 0.7207, 0.1954], ["O", "8c", 0.1044, 0.7212, 0.8224], ["O", "8c", 0.1065, 0.2055, 0.6959], ["O", "8c", 0.1092, 0.2078, 0.3196], ["O", "8c", 0.2101, 0.2742, 0.0094]], "relaxed_in": "r²SCAN+U (U = 1 eV on V)", "starting_structure": "a measured one from the Crystallography Open Database"}, "values": {"band_gap_eV": 3.33, "gap_type": "direct", "valence_top_at": "zone-boundary point k = (1, 0, 0)", "conduction_bottom_at": "zone-boundary point k = (1, 0, 0)", "least_direct_gap_eV": 3.33, "sizes_of_the_largest_moments_within_atomic_spheres_μB": {"V": 0.72}}, "ground_state": {"method": "r²SCAN+U", "program": "dft", "energy_above_hull_meV_per_atom": 0, "band_gap_eV": 1.76, "magnetic_order": "ferromagnetic", "kind_of_order_is_decided_in_this_method": false}, "notes_on_the_results": {"notes": ["Both edges belong to the majority spin.", "The remaining notes are on the crystal's structure and ground state.", "The magnetic order is undecided, since the lowest states are too close to rank with confidence.", "The gap depends on the order: in r²SCAN+U and on the same k-points, another state, with opposed spins and no net moment, has a gap that is 0.05 eV wider."]}, "run_times": {"this_property": ["HSE06 single point with band energies (38 atoms, 3×3×3 k-mesh, bands at 4 k-points, spin-polarised): 2.2 min on 32 vCPUs (AMD EPYC)."]}}